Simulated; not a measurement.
{"material": "AlN with Y on 25% of the cation sites, with the dopants confined to every second basal plane, stress-free", "series": ["AlN with 12 Y on cation sites, in a cell of 48 formula units, stress-free: the dopants' arrangement changes", "AlN with 12 X on cation sites, in a cell of 48 formula units, with the dopants confined to every second basal plane, stress-free: the element X changes", "AlN with n Y on cation sites, in a cell of 48 formula units, with the dopants confined to every second basal plane, stress-free: the number n changes"], "method": "Plane-wave PAW DFT in our DFT code, with static nuclei, in a neutral periodic cell of 48 formula units, Al36Y12N48. Structures were searched with the learned potential PET-MAD, which also proposed the steps, and relaxed on r²SCAN+rVV10's forces at the k-point (¼, ¼, ¼). Values in r²SCAN, PBEsol and LDA are each relaxed again in that functional, on its own lattice, and HSE06's are single points on the r²SCAN+rVV10 structures. Energies, gaps and charges are taken on four k-points that include Γ, after a search for lower electronic states, which also tries spin in the main method, and in the others if the gap is narrow. A gap is between the last filled and the first empty level there, a defect's included. The smooth cutoff is centred at 570 eV, or 510 eV in HSE06. The cell's size and c/a are free, and it keeps its hexagonal or cubic shape. Coordinations are Hoppe's effective ones, with their weighted bond lengths. The layered structure is the wurtzite's own cell, relaxed with each column's mean buckling held at zero, so it needn't be a minimum. Rock salt and zinc blende have a quasi-random arrangement of their own. Two cells' levels are lined up by the mean electrostatic potential at their N atoms. There is no vibrational, surface or interface energy.", "known_errors": ["The checks against measurements give mean differences, for r²SCAN+rVV10 unless another method is named. Our marks were set beforehand. A value's is in brackets, and changes between compositions or stresses have to be within 50% of their size, with 80% going the right way.", "The lattice constant a, against AlScN and GaScN films: 0.8% off on 13 values (mark 1%); the changes are 31% off; 9 of 9 go the right way. This met our marks.", "The ratio c/a, against AlScN, AlBN, GaScN and ZnMgO films: 0.9% off on 20 values (mark 1.5%); the changes are 33% off; 12 of 12 go the right way. This met our marks.", "The HSE06 gap, against AlScN, AlBN, AlYN and ZnMgO films: 12% off on 13 values (mark 10%); the changes are 39% off; 7 of 8 go the right way. This missed our marks.", "The dopant's share past which rock salt is lower than wurtzite, against where it first appears in films: 33% off on 4 values (mark 25%). This missed our marks. It's 49% against 35 to 40% in AlScN, 37% against 58% in ZnMgO, and 19% against 30% in AlCrN.", "Other dopants weren't checked, nor the effects of vacancies or strain.", "VASP's r²SCAN+rVV10 differs by 1% on 7 energies (of 339 meV per formula unit on average).", "In undoped crystals, on 33 energies (of 350 meV per formula unit on average), the differences from the RPA are 3% for r²SCAN+rVV10, 5% for r²SCAN, 9% for PBEsol, 6% for LDA and 4% for HSE06.", "A doped cell's stress-free phases are searched twice, the second time harder. So a lower form may remain.", "Another quasi-random arrangement of the dopants changed 36 energies between phases by 5% on average, and 27 meV per formula unit at most."], "energy_over_the_wurtzite_phase_meV_per_formula_unit": {"layered hexagonal (held flat)": {"r²SCAN+rVV10": 201.7, "r²SCAN": 206.3, "PBEsol": 163.2, "LDA": 163.6, "HSE06": 190.3, "methods_agree_on_the_sign": "yes"}, "rock salt": {"r²SCAN+rVV10": 242.2, "r²SCAN": 279.9, "PBEsol": 166.2, "LDA": 156.8, "HSE06": 245.2, "methods_agree_on_the_sign": "yes"}, "zinc blende": {"r²SCAN+rVV10": 14.7, "r²SCAN": 15.4, "PBEsol": 20.9, "LDA": 20.3, "HSE06": 20.6, "methods_agree_on_the_sign": "yes"}}, "lowest_of_these": {"r²SCAN+rVV10": "wurtzite", "r²SCAN": "wurtzite", "PBEsol": "wurtzite", "LDA": "wurtzite", "HSE06": "wurtzite"}, "changes": {"from": "AlN with Y on 25% of the cation sites, stress-free", "the wurtzite phase's own energy, in meV per formula unit": {"r²SCAN+rVV10": 102.9, "r²SCAN": 101.6, "PBEsol": 89.3, "LDA": 92.5, "HSE06": 101.8, "methods_agree_on_the_sign": "yes"}, "the layered hexagonal (held flat) phase's energy over the wurtzite phase's, in meV per formula unit": {"r²SCAN+rVV10": -32.5, "r²SCAN": -35.6, "PBEsol": -25.5, "LDA": -27.1, "HSE06": -36.2, "methods_agree_on_the_sign": "yes"}, "the rock salt phase's energy over the wurtzite phase's, in meV per formula unit": {"r²SCAN+rVV10": -102.8, "r²SCAN": -101.6, "PBEsol": -89.3, "LDA": -92.5, "HSE06": -101.7, "methods_agree_on_the_sign": "yes"}, "the zinc blende phase's energy over the wurtzite phase's, in meV per formula unit": {"r²SCAN+rVV10": -102.9, "r²SCAN": -101.6, "PBEsol": -89.3, "LDA": -92.5, "HSE06": -101.8, "methods_agree_on_the_sign": "yes"}, "the wurtzite phase's gap, in eV": {"r²SCAN+rVV10": -0.32, "r²SCAN": -0.32, "PBEsol": -0.39, "LDA": -0.21, "HSE06": -0.37, "methods_agree_on_the_sign": "yes"}, "the wurtzite phase's last filled and first empty levels, in eV": {"HSE06": [0.19, -0.18]}}, "phases": {"wurtzite": {"search": "PET-MAD relaxed 51 starts, of which 51 kept this phase, and r²SCAN+rVV10 refined 2.", "r²SCAN+rVV10": {"a_A": 3.279, "c_A": 5.19, "c_over_a": 1.582, "mean_u": 0.3844, "least_and_most_buckling_of_a_column_A": [0.27, 0.76], "volume_per_cation_site_A3": 24.17, "by_element": {"Al": {"coordination": 3.9, "bond_A": 1.925, "bader_charge_e": 2.48}, "Y": {"coordination": 3.9, "bond_A": 2.176, "bader_charge_e": 1.94}, "N": {"coordination": 3.6, "bond_A": 1.955, "bader_charge_e": -2.34}}}, "r²SCAN": {"a_A": 3.284, "c_A": 5.199}, "PBEsol": {"a_A": 3.285, "c_A": 5.178}, "LDA": {"a_A": 3.258, "c_A": 5.138}, "gap_eV": {"r²SCAN+rVV10": 3.04, "r²SCAN": 3.08, "PBEsol": 2.5, "LDA": 2.66, "HSE06": 3.77}}, "layered hexagonal (held flat)": {"r²SCAN+rVV10": {"a_A": 3.566, "c_A": 4.275, "c_over_a": 1.199, "mean_u": 0.5, "least_and_most_buckling_of_a_column_A": [0.0, 0.0], "volume_per_cation_site_A3": 23.54, "by_element": {"Al": {"coordination": 4.2, "bond_A": 1.96, "bader_charge_e": 2.49}, "Y": {"coordination": 4.8, "bond_A": 2.24, "bader_charge_e": 1.99}, "N": {"coordination": 3.9, "bond_A": 1.998, "bader_charge_e": -2.37}}}, "r²SCAN": {"a_A": 3.581, "c_A": 4.268}, "PBEsol": {"a_A": 3.566, "c_A": 4.267}, "LDA": {"a_A": 3.54, "c_A": 4.227}, "gap_eV": {"r²SCAN+rVV10": 2.15, "r²SCAN": 2.35, "PBEsol": 1.71, "LDA": 1.8, "HSE06": 2.83}, "last_filled_and_first_empty_levels'_shifts_from_the_wurtzite_phase_eV": {"HSE06": [0.48, -0.45]}}, "rock salt": {"search": "PET-MAD relaxed 67 starts, of which 67 kept this phase, and r²SCAN+rVV10 refined 8.", "r²SCAN+rVV10": {"a_A": 4.334, "volume_per_cation_site_A3": 20.35, "by_element": {"Al": {"coordination": 5.1, "bond_A": 2.034, "bader_charge_e": 2.5}, "Y": {"coordination": 5.7, "bond_A": 2.303, "bader_charge_e": 1.98}, "N": {"coordination": 4.8, "bond_A": 2.072, "bader_charge_e": -2.37}}}, "r²SCAN": {"a_A": 4.348}, "PBEsol": {"a_A": 4.321}, "LDA": {"a_A": 4.287}, "gap_eV": {"r²SCAN+rVV10": 2.48, "r²SCAN": 2.55, "PBEsol": 1.94, "LDA": 1.9, "HSE06": 3.19}, "last_filled_and_first_empty_levels'_shifts_from_the_wurtzite_phase_eV": {"HSE06": [0.4, -0.17]}}, "zinc blende": {"search": "PET-MAD relaxed 51 starts, of which 51 kept this phase, and r²SCAN+rVV10 refined 2.", "r²SCAN+rVV10": {"a_A": 4.58, "volume_per_cation_site_A3": 24.02, "by_element": {"Al": {"coordination": 4.0, "bond_A": 1.917, "bader_charge_e": 2.48}, "Y": {"coordination": 4.0, "bond_A": 2.212, "bader_charge_e": 1.94}, "N": {"coordination": 3.5, "bond_A": 1.945, "bader_charge_e": -2.34}}}, "r²SCAN": {"a_A": 4.588}, "PBEsol": {"a_A": 4.584}, "LDA": {"a_A": 4.547}, "gap_eV": {"r²SCAN+rVV10": 3.14, "r²SCAN": 3.18, "PBEsol": 2.68, "LDA": 2.68, "HSE06": 3.88}, "last_filled_and_first_empty_levels'_shifts_from_the_wurtzite_phase_eV": {"HSE06": [-0.29, -0.18]}}}, "r²SCAN+rVV10_structure_of_the_wurtzite_phase": {"cell_A": [[9.838, 0.0, 0.0], [0.0, 11.36, 0.0], [0.0, 0.0, 10.379]], "fractional_positions": {"Al": "0.9985 0.0112 0.9927; 0.1550 0.2469 0.9937; 0.9957 0.1663 0.2460; 0.1537 0.4114 0.2606; 0.9902 0.0087 0.4997; 0.1498 0.2518 0.4971; 0.9981 0.1672 0.7460; 0.1583 0.4097 0.7438; 0.9933 0.6608 0.2687; 0.1583 0.9256 0.2575; 0.9848 0.4909 0.5006; 0.9978 0.6631 0.7406; 0.1623 0.9249 0.7518; 0.3327 0.1823 0.2577; 0.5119 0.4133 0.2582; 0.5128 0.2553 0.4994; 0.3281 0.1752 0.7460; 0.5048 0.4201 0.7449; 0.3338 0.6648 0.2647; 0.5075 0.9216 0.2660; 0.3301 0.6648 0.7556; 0.5039 0.9200 0.7510; 0.8360 0.2481 0.9911; 0.6696 0.1667 0.2638; 0.8309 0.4127 0.2562; 0.6764 0.0038 0.5015; 0.8353 0.2492 0.4975; 0.6746 0.1669 0.7351; 0.8268 0.4098 0.7427; 0.6712 0.4920 0.9933; 0.6746 0.6604 0.2599; 0.8356 0.9160 0.2662; 0.6806 0.4921 0.4988; 0.8336 0.7434 0.5011; 0.6725 0.6574 0.7478; 0.8397 0.9191 0.7365", "Y": "0.9852 0.4891 0.9968; 0.1582 0.7592 0.0020; 0.1560 0.7565 0.4954; 0.3318 0.0133 0.0009; 0.5135 0.2536 0.9904; 0.3318 0.0210 0.4924; 0.3251 0.4857 0.9996; 0.5087 0.7420 0.9965; 0.3317 0.4777 0.4903; 0.5148 0.7486 0.5018; 0.6871 0.0064 0.0022; 0.8373 0.7528 0.9972", "N": "0.9941 0.0014 0.1845; 0.1621 0.2504 0.1854; 0.9919 0.1664 0.4333; 0.1305 0.4042 0.4389; 0.0011 0.0058 0.6828; 0.1608 0.2467 0.6810; 0.9960 0.1696 0.9368; 0.1510 0.3931 0.9208; 0.9952 0.4997 0.2123; 0.1625 0.7511 0.2272; 0.9799 0.6496 0.4489; 0.1418 0.9396 0.4324; 0.9933 0.4951 0.6891; 0.1666 0.7551 0.7129; 0.0001 0.6598 0.9171; 0.1493 0.9381 0.9302; 0.3345 0.0077 0.2265; 0.5057 0.2486 0.2084; 0.3312 0.2116 0.4382; 0.5347 0.4077 0.4365; 0.3343 0.0047 0.7123; 0.5018 0.2516 0.6887; 0.3162 0.1898 0.9253; 0.5168 0.4294 0.9237; 0.3322 0.4922 0.2267; 0.5048 0.7501 0.2231; 0.3343 0.6616 0.4414; 0.5201 0.9323 0.4436; 0.3288 0.4965 0.7106; 0.5028 0.7471 0.7204; 0.3266 0.6630 0.9353; 0.5095 0.9223 0.9299; 0.6730 0.0017 0.2192; 0.8309 0.2491 0.1860; 0.6729 0.1669 0.4485; 0.8316 0.4067 0.4399; 0.6705 0.0003 0.6873; 0.8380 0.2489 0.6810; 0.6922 0.1729 0.9129; 0.8096 0.3982 0.9253; 0.6702 0.4980 0.1853; 0.8355 0.7512 0.2159; 0.6912 0.6474 0.4385; 0.8358 0.9139 0.4508; 0.6686 0.4971 0.6819; 0.8318 0.7494 0.6877; 0.6811 0.6406 0.9254; 0.8600 0.9263 0.9149"}}, "run_times": ["one phase's search with PET-MAD, and its r²SCAN+rVV10 relaxations in our DFT code, 2 runs (96 atoms): 269 to 495 s each on 8 vCPUs (Intel Xeon).", "one phase's search with PET-MAD, and its r²SCAN+rVV10 relaxations in our DFT code, 4 runs (96 atoms): 186 to 508 s each on 4 vCPUs (AMD EPYC).", "one route's r²SCAN+rVV10 relaxations and elastic bands in our DFT code, with starts and steps from PET-MAD (96 atoms): 1,854 s on 8 vCPUs (AMD EPYC 9755).", "r²SCAN+rVV10 single points in our DFT code, with a search for lower electronic states and Bader charges (96 atoms): 598 s on 8 vCPUs (AMD EPYC 9755).", "the phases, bands and saddle relaxed again in r²SCAN, in our DFT code, with steps from PET-MAD (96 atoms): 717 s on 8 vCPUs (AMD EPYC 9755).", "r²SCAN single points in our DFT code, with a search for lower electronic states (96 atoms): 277 s on 8 vCPUs (AMD EPYC 9755).", "the phases, bands and saddle relaxed again in PBEsol, in our DFT code, with steps from PET-MAD (96 atoms): 477 s on 8 vCPUs (Intel Xeon 6975P-C).", "PBEsol single points in our DFT code, with a search for lower electronic states (96 atoms): 75 s on 8 vCPUs (AMD EPYC 9755).", "the phases, bands and saddle relaxed again in LDA, in our DFT code, with steps from PET-MAD (96 atoms): 493 s on 8 vCPUs (AMD EPYC 9755).", "LDA single points in our DFT code, with a search for lower electronic states (96 atoms): 54 s on 8 vCPUs (AMD EPYC 9755).", "HSE06 single points in our DFT code, with a search for lower electronic states (96 atoms): 33 s on one H100."]}